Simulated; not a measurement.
{"formula": "Pd2ZnAl", "space_group": "Fm-3m", "property": "Bader charges", "method": {"name": "r²SCAN, with Bader's analysis of the density", "program": "our DFT code", "known_error": "In our tests on over 100 crystals, our DFT code's and VASP's mean charges of an element differed by 0.01 e in the median, and by about 0.3 e at most, in perchlorates, where our DFT code's match a calculation with all the electrons."}, "notes": ["A Bader charge is not an oxidation state: in a salt it's usually smaller, and in an alloy it also counts how the atoms share the space.", "Our own script averages the atoms' charges, and gives any maximum of the density on a bond between two like atoms of a non-metal or metalloid to those atoms.", "Electrons between the atoms, as in an electride, count as an atom's unless the density has a maximum there."], "structure": {"cell": {"a": 6.079}, "sites": [["Pd", "8c", 0.25, 0.25, 0.25], ["Zn", "4a", 0, 0, 0], ["Al", "4b", 0.5, 0.5, 0.5]], "relaxed_in": "r²SCAN", "starting_structure": "a calculated one from the Alexandria database"}, "values": {"mean_charges_e": {"Pd": -1.13, "Zn": 0.45, "Al": 1.8}, "mean_basin_volumes_Å3": {"Pd": 19.1, "Zn": 11.1, "Al": 6.8}}, "ground_state": {"method": "r²SCAN", "program": "our DFT code", "energy_above_hull_meV_per_atom": 12, "magnetic_order": "none"}, "run_times": {"this_property": ["Our DFT code, r²SCAN single point with Bader charges (4 atoms, 16×16×16 k-mesh): 12 s on 4 vCPUs (AMD EPYC)."]}}